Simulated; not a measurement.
{"formula": "V2Pd8Ga", "space_group": "C2/m", "property": "magnetic ground state among collinear orders", "method": {"name": "r²SCAN", "program": "dft", "known_error": "On metals of V to Ni other than oxides and halides in our tests, it told rightly whether a magnet has a net moment or is an antiferromagnet in 82 of 96, made strong magnets' net moments 14% too large on average, and gave moments to 13 of 22 that have no magnetic order. Its competing phases and elements may have used any of our builds. Put on one zero, their energies agreed within 0.13 meV per atom in nine of ten, but about one magnetic run in fifty ended in another state."}, "notes": ["The moments are spins alone, and a site's is that within a sphere whose radius is about 0.4 of its atom's shortest bond.", "A label such as Pd4 counts that element's sites, in the structure's order.", "Plain r²SCAN's moments in the antiferromagnetic metals that we tested were about right where the measured ones are large, but 1 to 2 μB too high where those are about 2 μB or less. Plain r²SCAN also gives moments, small or large, to many metals that have no magnetic order."], "caution": "Some of these results are doubtful; see the notes after them.", "structure": {"cell": {"a": 13.93, "b": 3.928, "c": 6.064, "beta": 103.69}, "sites": [["V", "4i", 0.2764, 0, 0.354], ["Pd", "4i", 0.0965, 0, 0.4608], ["Pd", "4i", 0.1786, 0, 0.9191], ["Pd", "4i", 0.3527, 0, 0.7966], ["Pd", "4i", 0.4571, 0, 0.2599], ["Ga", "2a", 0, 0, 0]], "relaxed_in": "r²SCAN", "starting_structure": "a calculated one from the Alexandria database"}, "values": {"magnetic_order": "antiferromagnetic", "kind_of_order_is_decided_in_this_method": true, "net_moment_μB_per_formula_unit": 0.0, "site_moments_μB": {"V": [1.67, -1.67], "Pd4": [0.03, -0.03]}, "list_of_orders": [{"order": "the ground state's order (spins opposed in half of the V–V pairs at 2.86 Å, half at 4.62 Å and all at 6.06 Å)", "energy_meV_per_magnetic_atom": -10.3}, {"order": "spins opposed in none of the V–V pairs at 2.86 Å, all at 4.62 Å and none at 6.06 Å", "energy_meV_per_magnetic_atom": -8.3}, {"order": "spins opposed in half of the V–V pairs at 2.86 Å, half at 4.62 Å and none at 6.06 Å", "energy_meV_per_magnetic_atom": -5.6}, {"order": "spins opposed in none of the V–V pairs at 2.86 Å, all at 4.62 Å and all at 6.06 Å", "energy_meV_per_magnetic_atom": -2.2}, {"order": "parallel spins", "energy_meV_per_magnetic_atom": 0}, {"order": "spins opposed in all of the V–V pairs at 2.86 Å, all at 4.62 Å and all at 6.06 Å", "energy_meV_per_magnetic_atom": 9.9}]}, "ground_state": {"method": "r²SCAN", "program": "dft", "energy_above_hull_meV_per_atom": 50}, "notes_on_the_results": {"notes": ["By their coarse meshes of k-points, the list's energies can be several meV off.", "Spins are opposed in half of the V–V pairs at 2.85 Å and in all at 3.93 Å.", "This is the lowest state found from 18 collinear starts. The list's distances and energies, per V, are from rougher runs with fewer k-points, on the structure relaxed from parallel spins. With the two compared states relaxed and with the full k-points, this state lies 11.3 meV per V below parallel spins. The list leaves out further states, from −1.5 up.", "By our own fit to the orders' energies, the couplings compete. So a non-collinear order, which this search leaves out, may be lower."]}}